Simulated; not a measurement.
{"formula": "NH4FeBr3", "space_group": "P1", "property": "spontaneous polarisation and its reversal", "method": {"name": "r²SCAN+U+rVV10 (U = 2.5 eV on Fe), by the Berry phase along a path from a relaxed non-polar structure, at 0 K", "program": "The DFT code, with our own scripts for that structure, the path, the branch and the barrier", "known_error": "In our only test against measurement of a route that moves protons, the tilting of thiourea's molecules, the polarisation was 1.9 times the measured one, and in ice a route that passes them between molecules gave one opposite to the molecules' own dipoles."}, "notes": ["The polarisation by this route is the change from the reference, a non-polar structure halfway to the reversed crystal, on the one branch that the Berry phase follows over 10 points of a path from there to the crystal, which are interpolated and not relaxed. It is the charge that this route carries, and one that moves other atoms, or turns whole molecules, can give another size or the opposite sign.", "Protons move on this route. One that turns whole molecules or groups right over isn't tried, and may be far easier, with a polarisation of another size or the opposite sign.", "The components add as vectors along the cell's oblique axes, and so aren't projections.", "References were sought only in the cell of the crystal's magnetic order. An antipolar order that needs a larger cell wasn't tried, and could lie far lower, even below the crystal.", "The remaining notes are on the crystal's structure and ground state.", "In our tests on five chlorides and bromides, the gap in r²SCAN with a U was up to 1.5 eV too narrow.", "r²SCAN+U+rVV10 can choose the wrong magnetic order, or give one to a crystal that really has none.", "With a U, an order of the d orbitals can distort a crystal far more than it really does."], "caution": "Some of these results are doubtful; see the notes after them.", "values": {"spontaneous_polarisation_μC_per_cm2": null, "switching_barrier_upper_bound_meV_per_atom": null, "polar_well_depth_upper_bound_meV_per_atom": null, "ideal_switching_field_upper_bound_MV_per_cm": null, "polarisation_by_this_route_μC_per_cm2": 2.2, "its_components_along_the_axes_μC_per_cm2": {"a": -2.2, "b": -0.3, "c": 0.5}, "quanta_between_branches_μC_per_cm2": {"a": 34.5, "b": 39.3, "c": 39.8}, "shifts_along_the_polarisation_Å": {"N1": 0.09, "N2": -0.09, "H1": -0.63, "H2": 0.31, "H3": -0.1, "H4": -0.08, "H5": -0.07, "H6": -0.12, "H7": 0.82, "H8": -0.1, "Fe1": -0.08, "Fe2": -0.08, "Br1": -0.06, "Br2": -0.07, "Br3": -0.11, "Br4": -0.12, "Br5": -0.04, "Br6": -0.14}, "reference_band_gap_eV": 3.21, "reference_energy_above_the_crystal_meV_per_atom": null, "reference_structure": {"space_group": "P-1", "cell": {"a": 6.402, "b": 7.265, "c": 7.305, "alpha": 61.35, "beta": 84.39, "gamma": 83.03}, "sites": [["N", "2i", 0.2195, 0.3245, 0.3503], ["H", "2i", 0.0708, 0.2931, 0.4186], ["H", "2i", 0.2249, 0.3327, 0.2051], ["H", "2i", 0.253, 0.4662, 0.3363], ["H", "2i", 0.3241, 0.2051, 0.4442], ["Fe", "1a", 0, 0, 0], ["Fe", "1d", 0.5, 0, 0], ["Br", "2i", 0.2067, 0.3255, 0.8761], ["Br", "2i", 0.2396, 0.8039, 0.333], ["Br", "2i", 0.3058, 0.8581, 0.8096]]}}, "structure": {"cell": {"a": 6.373, "b": 7.269, "c": 7.359, "alpha": 60.9, "beta": 85.46, "gamma": 83.7}, "sites": [["N", "1a", 0, 0, 0], ["N", "1a", 0.4675, 0.6527, 0.7014], ["H", "1a", 0.0056, 0.1304, 0.8542], ["H", "1a", 0.1313, 0.9839, 0.0795], ["H", "1a", 0.3206, 0.6157, 0.7711], ["H", "1a", 0.4704, 0.6623, 0.5568], ["H", "1a", 0.4975, 0.796, 0.6871], ["H", "1a", 0.5767, 0.5361, 0.7935], ["H", "1a", 0.868, 0.0213, 0.0796], ["H", "1a", 0.9936, 0.8648, 0.9881], ["Fe", "1a", 0.2465, 0.326, 0.3556], ["Fe", "1a", 0.7477, 0.3227, 0.3572], ["Br", "1a", 0.0045, 0.5195, 0.0212], ["Br", "1a", 0.0393, 0.0006, 0.4798], ["Br", "1a", 0.4572, 0.6535, 0.226], ["Br", "1a", 0.4917, 0.1315, 0.684], ["Br", "1a", 0.5459, 0.185, 0.1629], ["Br", "1a", 0.9493, 0.4705, 0.5417]], "relaxed_in": "r²SCAN+U+rVV10 (U = 2.5 eV on Fe)", "starting_structure": "a calculated one from the Materials Project"}, "ground_state": {"method": "r²SCAN+U+rVV10", "program": "dft", "energy_above_hull_meV_per_atom": 5, "magnetic_order": "antiferromagnetic"}, "notes_on_the_results": {"notes": ["The polarisation is given as this route's and not as the crystal's, since the route carries so little charge for its barrier that a field is unlikely to drive it.", "Relaxed with its symmetry held, the reference came out 1.1 meV per atom below the crystal. It is given with its own axes, origin and order of sites.", "The shifts of the crystal's sites run from the reference to the crystal, and are measured from the mean of the N atoms. The largest shift in any direction is 1.01 Å, of H.", "The barrier to reversal came out as 53.9 meV per atom, which is the rise out of the reference, since that lies lower. The crystal needs only 52.8 meV per atom, or less, to fall into it, over a hump at 39% of the way. The points between the two are interpolated and not relaxed, and another route could be easier.", "The ideal field, which is too unsure to be given as a value, came out as at most 1125 MV/cm, from the path's steepest slope of the energy against the polarisation, with the whole crystal turning over at once. Real crystals switch at far lower fields, by moving the walls between domains, if they don't break down first.", "The path has a gap at every point that was calculated.", "With a U this crystal's electrons have several states, which weren't searched again in the reference. That could therefore lie lower, so its energy, the barrier, the well's depth and the field aren't given as values. Where a reference slides back into the crystal, it is relaxed again from a symmetric filling of the orbitals, which can leave it tens of meV per atom too high.", "The reference lies below the crystal, so the crystal is at best metastable.", "The remaining notes are on the crystal's structure and ground state.", "The crystal's relaxation began in space group P6_3 with 18 atoms in the primitive cell, and didn't keep that symmetry."]}, "run_times": {"this_property": ["r²SCAN+U+rVV10 relaxation, 2 runs (36 atoms, spin-polarised): 60 s (16 k-points, 10 steps) and 69 s (72 k-points, 2 steps) on 16 vCPUs.", "r²SCAN+U+rVV10 single point with band energies, 2 runs (36 atoms, 72 k-points, spin-polarised): 43 s (bands at 53 k-points) and 45 s (bands at 82 k-points) on 16 vCPUs (AMD EPYC).", "r²SCAN+U+rVV10 single point with Berry-phase polarisation, 12 runs (36 atoms, 32 k-points, spin-polarised): 15 to 70 s each on 16 vCPUs, summing to 5.4 min.", "Together these used 2.4 vCPU-hours."]}}